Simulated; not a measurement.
{"material": "amorphous Hf₀.₉Ca₀.₁O₁.₉ on Si", "family": "amorphous insulators on silicon, germanium and other cubic channels", "design": {"channel": "Si", "host": "Hf", "guest": "Ca", "share": 0.1, "nitrogen": 0}, "what": "one cell of amorphous Hf₀.₉Ca₀.₁O₁.₉", "formula": "Ca3Hf31O65", "method": "Quenched from the melt with the learned potential PET-MAD, which also gave the vibrations, and relaxed with its cell in r²SCAN (our DFT code). The gap with vibrations is from one snapshot, so its difference from the gap at rest is noisy. A gap is at Γ. It passes over one filled level for every 20 anions, and up to as many empty ones that are spread over fewer than ten atoms. The optical permittivity is from r²SCAN in VASP.", "check_against_measurements": {"summary": "This method failed its check, against internal photoemission from one group on 12 channels and photoemission from seven groups on silicon. Between channels, a change in the insulator's conduction edge over the channel's valence edge was 0.68 eV off (root mean square), where 0.5 was allowed and predicting no change gives 0.70. A change of insulator was 0.69 eV off for electrons, against 0.64, and 0.87 for holes, against 0.92. Without silica, both were about twice as far off as predicting no change. Against internal photoemission, the conduction edges of insulators other than silica lay 0.5 eV too low on silicon, on average, and 0.5 eV too high on germanium. Barriers for holes were 0.7 eV too high on average, and Al₂O₃'s and HfO₂'s on silicon 0.9 to 2.3 eV too high. Nine of the alloy channels weren't compared, SiGe among them. The channel's gap, which the barrier for electrons subtracts, is unchecked, as are the density, the permittivity and the bonds.", "properties": {}}, "caveats": ["By our own rule, a cell is partly crystallised if its cations' strongest Bragg peak is over half a perfect crystal's. Glassy ones have 0.15 to 0.4 of it, and some lie between.", "The hybrid's gaps of these glasses can miss those of real films by about 2 eV either way. Silica's is 9.9 eV against a measured 8.9 (Afanas'ev and Stesmans, 2000)."], "quench_ps": 13.8, "partly_crystallised": false, "density_g_cm3": 8.436, "optical_permittivity_zz": 3.951, "gap_ev": {"r2scan": 4.742, "hse06": 5.841, "dielectric_dependent_pbe0": 6.636, "dielectric_dependent_pbe0_with_vibrations": 6.332}, "cations": {"Ca": {"anions_around": 6.0, "median_bond_angstrom": 2.358}, "Hf": {"anions_around": 6.258, "median_bond_angstrom": 2.106}}, "largest_force_left_ev_angstrom": 0.034, "structure_from_learned_potential": {"lattice_angstrom": [[10.964, 0.0, 0.0], [0.0, 10.964, 0.0], [0.0, 0.0, 10.964]], "sites_fractional": [["O", 0.142, 0.2292, 0.4159], ["Hf", 0.324, 0.2103, 0.8438], ["Hf", 0.287, 0.0139, 0.0937], ["O", 0.7362, 0.4757, 0.9801], ["O", 0.605, 0.9074, 0.6053], ["O", 0.189, 0.347, 0.8804], ["O", 0.2432, 0.5943, 0.9442], ["Hf", 0.5942, 0.3742, 0.8985], ["O", 0.9802, 0.5534, 0.8814], ["O", 0.2977, 0.8698, 0.9551], ["Hf", 0.2293, 0.1178, 0.5328], ["O", 0.4992, 0.2479, 0.7562], ["O", 0.0614, 0.4358, 0.3363], ["O", 0.898, 0.8534, 0.1044], ["O", 0.8664, 0.1239, 0.2936], ["Hf", 0.9008, 0.4916, 0.0492], ["O", 0.532, 0.712, 0.2384], ["O", 0.2938, 0.7672, 0.4245], ["Hf", 0.7743, 0.9357, 0.6914], ["O", 0.6192, 0.372, 0.5267], ["O", 0.7092, 0.0141, 0.1266], ["Hf", 0.9825, 0.0028, 0.1874], ["O", 0.2647, 0.5368, 0.4004], ["O", 0.4951, 0.5065, 0.9833], ["Hf", 0.7025, 0.7249, 0.4899], ["O", 0.8747, 0.0187, 0.8262], ["O", 0.9512, 0.3312, 0.933], ["O", 0.3671, 0.5154, 0.6173], ["Hf", 0.9522, 0.6979, 0.7669], ["O", 0.9022, 0.3309, 0.1615], ["Hf", 0.7923, 0.9274, 0.9722], ["Hf", 0.4891, 0.645, 0.6935], ["O", 0.0871, 0.7414, 0.6299], ["O", 0.5183, 0.1551, 0.5325], ["O", 0.4178, 0.3003, 0.9658], ["O", 0.4574, 0.9404, 0.1168], ["O", 0.6237, 0.2085, 0.2727], ["Hf", 0.4912, 0.8821, 0.9384], ["O", 0.7772, 0.5631, 0.4684], ["O", 0.5195, 0.7095, 0.4953], ["O", 0.6711, 0.6488, 0.6643], ["Hf", 0.0455, 0.41, 0.7698], ["Hf", 0.1653, 0.737, 0.0206], ["O", 0.7178, 0.123, 0.6885], ["O", 0.5503, 0.4702, 0.7387], ["Hf", 0.9625, 0.5069, 0.4834], ["Hf", 0.9192, 0.7193, 0.2412], ["O", 0.1376, 0.9204, 0.1279], ["Hf", 0.7194, 0.4725, 0.6386], ["Hf", 0.9961, 0.8702, 0.5088], ["O", 0.9026, 0.5213, 0.6678], ["Hf", 0.0792, 0.2433, 0.0338], ["O", 0.8104, 0.5882, 0.1814], ["O", 0.3406, 0.7541, 0.6509], ["Hf", 0.6107, 0.8778, 0.217], ["Hf", 0.4551, 0.3407, 0.5929], ["O", 0.1184, 0.9875, 0.5843], ["O", 0.8831, 0.3343, 0.4643], ["O", 0.2023, 0.1214, 0.9627], ["O", 0.0687, 0.7916, 0.8692], ["Hf", 0.2431, 0.38, 0.3108], ["Hf", 0.8382, 0.2027, 0.8256], ["O", 0.816, 0.7957, 0.8356], ["Hf", 0.5347, 0.069, 0.7048], ["O", 0.0885, 0.1543, 0.1954], ["Ca", 0.6274, 0.6147, 0.082], ["O", 0.8686, 0.9975, 0.5442], ["Hf", 0.3235, 0.4561, 0.0229], ["Hf", 0.9826, 0.2666, 0.3277], ["O", 0.9113, 0.1031, 0.0378], ["Ca", 0.2155, 0.8842, 0.7547], ["Hf", 0.3682, 0.6544, 0.2908], ["Hf", 0.4218, 0.8819, 0.5021], ["O", 0.3752, 0.2978, 0.4186], ["O", 0.7525, 0.7986, 0.3244], ["O", 0.7428, 0.3496, 0.7705], ["O", 0.8539, 0.7803, 0.6021], ["Hf", 0.7534, 0.1903, 0.1457], ["O", 0.2752, 0.7202, 0.1653], ["O", 0.0273, 0.638, 0.1126], ["Hf", 0.2327, 0.6325, 0.5566], ["O", 0.9927, 0.8901, 0.3297], ["O", 0.1795, 0.3661, 0.1258], ["O", 0.4902, 0.7291, 0.8493], ["O", 0.6985, 0.2278, 0.9716], ["Ca", 0.7351, 0.1788, 0.483], ["O", 0.2859, 0.2397, 0.6617], ["O", 0.3494, 0.153, 0.1991], ["O", 0.6461, 0.8145, 0.035], ["O", 0.3669, 0.9946, 0.6391], ["O", 0.114, 0.4895, 0.6053], ["O", 0.3676, 0.4804, 0.2042], ["O", 0.992, 0.6733, 0.4082], ["Hf", 0.4627, 0.1433, 0.3399], ["O", 0.9775, 0.2552, 0.717], ["O", 0.5368, 0.961, 0.3629], ["O", 0.3237, 0.0251, 0.4115], ["O", 0.6361, 0.9646, 0.8442], ["O", 0.4189, 0.0493, 0.8623]]}, "structure_after_r2scan": {"lattice_angstrom": [[10.97, 0.03, -0.079], [0.03, 11.04, 0.052], [-0.079, 0.052, 10.88]], "sites_fractional": [["O", 0.1436, 0.233, 0.4173], ["Hf", 0.3244, 0.2115, 0.8448], ["Hf", 0.2901, 0.0081, 0.087], ["O", 0.7374, 0.4771, 0.9778], ["O", 0.6015, 0.9088, 0.6063], ["O", 0.1917, 0.3493, 0.8812], ["O", 0.244, 0.5947, 0.9473], ["Hf", 0.5938, 0.3733, 0.8982], ["O", 0.9808, 0.5537, 0.8838], ["O", 0.2984, 0.8669, 0.95], ["Hf", 0.2295, 0.1166, 0.5332], ["O", 0.4989, 0.2487, 0.7564], ["O", 0.056, 0.4364, 0.3344], ["O", 0.9016, 0.8544, 0.1037], ["O", 0.8685, 0.123, 0.2952], ["Hf", 0.9002, 0.4905, 0.0509], ["O", 0.5356, 0.7108, 0.2404], ["O", 0.2949, 0.7693, 0.4242], ["Hf", 0.7716, 0.9346, 0.6903], ["O", 0.6166, 0.3712, 0.525], ["O", 0.7121, 0.0122, 0.1286], ["Hf", 0.9847, 0.0038, 0.1863], ["O", 0.2589, 0.5427, 0.3982], ["O", 0.4959, 0.5044, 0.9842], ["Hf", 0.7027, 0.7214, 0.4885], ["O", 0.8724, 0.0172, 0.8265], ["O", 0.953, 0.333, 0.9362], ["O", 0.3663, 0.5166, 0.6143], ["Hf", 0.9509, 0.6972, 0.7672], ["O", 0.8949, 0.3306, 0.1644], ["Hf", 0.7914, 0.9258, 0.9721], ["Hf", 0.4898, 0.6439, 0.6916], ["O", 0.0855, 0.7433, 0.6316], ["O", 0.515, 0.1553, 0.5327], ["O", 0.42, 0.3, 0.9667], ["O", 0.46, 0.9333, 0.1138], ["O", 0.6244, 0.2052, 0.2759], ["Hf", 0.4924, 0.8787, 0.9362], ["O", 0.7757, 0.5606, 0.4669], ["O", 0.519, 0.711, 0.4955], ["O", 0.6721, 0.645, 0.6631], ["Hf", 0.0432, 0.4101, 0.7717], ["Hf", 0.1658, 0.7362, 0.0215], ["O", 0.7158, 0.122, 0.6897], ["O", 0.5505, 0.4691, 0.7367], ["Hf", 0.9606, 0.5055, 0.483], ["Hf", 0.9227, 0.7201, 0.2404], ["O", 0.1378, 0.9236, 0.1234], ["Hf", 0.7187, 0.4694, 0.6377], ["Hf", 0.9934, 0.8711, 0.5086], ["O", 0.9016, 0.5189, 0.6687], ["Hf", 0.0829, 0.2424, 0.0347], ["O", 0.8133, 0.5909, 0.1807], ["O", 0.3393, 0.7527, 0.6519], ["Hf", 0.612, 0.8773, 0.2181], ["Hf", 0.4534, 0.3416, 0.5907], ["O", 0.1169, 0.9882, 0.5808], ["O", 0.8828, 0.3331, 0.4667], ["O", 0.2018, 0.1222, 0.9601], ["O", 0.067, 0.791, 0.8695], ["Hf", 0.2391, 0.3871, 0.312], ["Hf", 0.8388, 0.2006, 0.8305], ["O", 0.816, 0.7957, 0.8346], ["Hf", 0.5334, 0.0713, 0.7067], ["O", 0.0872, 0.1557, 0.1976], ["Ca", 0.6283, 0.6145, 0.0817], ["O", 0.8664, 0.9968, 0.5442], ["Hf", 0.3254, 0.4546, 0.023], ["Hf", 0.9812, 0.2666, 0.3295], ["O", 0.9102, 0.1062, 0.0359], ["Ca", 0.2129, 0.8826, 0.7527], ["Hf", 0.3707, 0.6569, 0.292], ["Hf", 0.4217, 0.8843, 0.5018], ["O", 0.376, 0.3015, 0.4131], ["O", 0.7562, 0.7988, 0.3257], ["O", 0.7428, 0.3465, 0.7709], ["O", 0.8511, 0.78, 0.6004], ["Hf", 0.7528, 0.188, 0.1486], ["O", 0.2812, 0.7319, 0.1661], ["O", 0.0319, 0.6393, 0.116], ["Hf", 0.23, 0.6351, 0.5557], ["O", 0.997, 0.8902, 0.3291], ["O", 0.1799, 0.3662, 0.1268], ["O", 0.4958, 0.7264, 0.8486], ["O", 0.6973, 0.2284, 0.9732], ["Ca", 0.7343, 0.1785, 0.4828], ["O", 0.286, 0.2395, 0.6604], ["O", 0.3541, 0.1448, 0.1916], ["O", 0.649, 0.8132, 0.0361], ["O", 0.3657, 0.9948, 0.6401], ["O", 0.1126, 0.4913, 0.607], ["O", 0.3648, 0.4854, 0.2049], ["O", 0.9938, 0.6719, 0.4103], ["Hf", 0.4612, 0.1442, 0.3386], ["O", 0.977, 0.2542, 0.7226], ["O", 0.5356, 0.9615, 0.3613], ["O", 0.323, 0.0275, 0.4104], ["O", 0.6348, 0.964, 0.845], ["O", 0.4187, 0.0506, 0.8662]]}, "run_times": ["r²SCAN and HSE06 on the channel's crystal in our DFT code (8 atoms): 26 s on 16 vCPUs (Intel Xeon).", "melt, quench and vibrations of the glass with PET-MAD, 6 runs (99 atoms): 1,165 to 2,119 s each on 4 vCPUs (AMD EPYC, Intel Xeon).", "r²SCAN relaxation of the glass in our DFT code, 6 runs (99 atoms): 106 to 568 s each on 16 vCPUs (AMD EPYC, Intel Xeon).", "levels of the glass in our DFT code, once with HSE06 and twice with dielectric-dependent PBE0, 6 runs (99 atoms): 459 to 1,024 s each on 16 vCPUs (AMD EPYC, Intel Xeon).", "melt and quench of the insulator on the channel with PET-MAD, 10 runs (217 atoms): 577 to 1,484 s each on 16 vCPUs (AMD EPYC, Intel Xeon).", "r²SCAN relaxation of the stack in our DFT code, 10 runs (217 atoms): 171 to 624 s each on 16 vCPUs (AMD EPYC, Intel Xeon)."]}